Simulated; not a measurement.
{"formula": "IrSi3P3", "space_group": "P2_1", "property": "Seebeck coefficient against doping and temperature", "of": {"carriers": "holes"}, "method": {"name": "Boltzmann equation at a constant relaxation time, on HSE06's bands with spin–orbit coupling, as our own script fitted them to its levels and r²SCAN's", "program": "The DFT code and BoltzTraP2 26.3.1", "known_error": "In our only tests with gaps over 1 eV in r²SCAN, on three oxides and TiCoSb, whose gaps reach 2.2 eV, it fell short of all 14 measured coefficients, typically by a third. Our checks add no k-points between the lines that a note describes, so a value can occasionally be off by several times what they show, above all where many bands cross near an edge, as in a supercell."}, "notes": ["Each mass is that of one parabolic band with as many holes and the same conductivity or Seebeck coefficient.", "The values without an axis are for grains of all orientations side by side. In so low a symmetry the axes are the conductivity's principal ones, which are found anew at each doping and temperature.", "While one sign of carrier conducts, the coefficient depends on how the relaxation time changes with energy, and not on its length. The second set of values has scattering in proportion to the density of states, which in doped crystals missed measurements by more, nearly always falling short, and sometimes had the wrong sign.", "The highest power factor is sought among the dopings of 10¹⁷ to 10²¹ per cm³ that give the coefficient the carriers' own sign, and leave the Fermi level within 0.5 eV of the gap.", "Doping only moves the Fermi level in the static crystal's bands, which is crude at 10²¹ per cm³. Phonon drag and polarons are left out, and whether the crystal can be so doped or so heated isn't calculated.", "The remaining notes are on the crystal's structure and ground state.", "The gap in r²SCAN is typically 20 to 30% too narrow, by our tests."], "caution": "The crystal's structure or ground state is in some doubt; see the notes after the results.", "structure": {"cell": {"a": 6.078, "b": 5.884, "c": 13.041, "beta": 90.04}, "sites": [["Ir", "2a", 0.0154, 0, 0.12], ["Ir", "2a", 0.4861, 0.9276, 0.6205], ["Si", "2a", 0.0295, 0.8787, 0.8272], ["Si", "2a", 0.1245, 0.8687, 0.5724], ["Si", "2a", 0.13, 0.8931, 0.2852], ["Si", "2a", 0.34, 0.4292, 0.8185], ["Si", "2a", 0.4161, 0.3021, 0.5489], ["Si", "2a", 0.438, 0.4614, 0.0707], ["P", "2a", 0.0596, 0.4788, 0.5705], ["P", "2a", 0.0955, 0.6177, 0.0523], ["P", "2a", 0.1445, 0.5071, 0.3191], ["P", "2a", 0.3681, 0.0424, 0.7883], ["P", "2a", 0.3866, 0.0744, 0.0729], ["P", "2a", 0.4718, 0.0408, 0.3254]], "relaxed_in": "r²SCAN", "starting_structure": "a guess, made by putting other elements into another crystal's structure, and relaxing or resizing it with learned potentials"}, "values": {"net_doping_per_cm3": [1e+18, 1e+19, 1e+20, 1e+21], "seebeck_coefficient_microvolt_per_K": {"300 K": [583, 387, 204, 64], "600 K": [680, 482, 287, 109], "900 K": [727, 529, 332, 142]}, "seebeck_coefficient_with_scattering_by_density_of_states_microvolt_per_K": {"300 K": [501, 306, 132, 8], "600 K": [605, 407, 215, 47], "900 K": [663, 464, 268, 84]}, "seebeck_coefficient_by_axis_microvolt_per_K": {"best conducting": {"300 K": [579, 383, 204, 62], "600 K": [677, 479, 284, 103], "900 K": [721, 523, 326, 133]}, "second": {"300 K": [598, 401, 214, 71], "600 K": [693, 494, 299, 118], "900 K": [737, 538, 341, 149]}, "third": {"300 K": [580, 381, 186, 60], "600 K": [668, 470, 275, 116], "900 K": [733, 535, 339, 163]}}, "conductivity_over_relaxation_time_1e18_per_ohm_m_s": {"300 K": [0.03, 0.3, 2.9, 22], "600 K": [0.023, 0.23, 2.2, 17], "900 K": [0.017, 0.17, 1.6, 13]}, "conductivity_over_relaxation_time_by_axis_1e18_per_ohm_m_s": {"best conducting": {"300 K": [0.056, 0.55, 5.3, 40], "600 K": [0.042, 0.42, 4.1, 31], "900 K": [0.03, 0.3, 2.9, 23]}, "second": {"300 K": [0.022, 0.22, 2.2, 19], "600 K": [0.019, 0.19, 1.8, 15], "900 K": [0.015, 0.14, 1.4, 12]}, "third": {"300 K": [0.012, 0.12, 1.2, 6.3], "600 K": [0.0084, 0.083, 0.8, 5.5], "900 K": [0.006, 0.06, 0.58, 4.7]}}, "undoped_seebeck_coefficient_microvolt_per_K": {"900 K": -342}, "undoped_seebeck_coefficient_with_scattering_by_density_of_states_microvolt_per_K": {"900 K": -619}, "undoped_seebeck_coefficient_by_axis_microvolt_per_K": {"best conducting": {"900 K": -378}, "second": {"900 K": -281}, "third": {"900 K": -285}}, "undoped_conductivity_over_relaxation_time_1e18_per_ohm_m_s": {"900 K": 5e-05}, "undoped_conductivity_over_relaxation_time_by_axis_1e18_per_ohm_m_s": {"best conducting": {"900 K": 9.4e-05}, "second": {"900 K": 4e-05}, "third": {"900 K": 1.7e-05}}, "undoped_carriers_of_each_sign_per_cm3": {"900 K": 1100000000000000.0}, "fermi_level_below_the_valence_band_top_eV": {"300 K": [-0.11, -0.05, 0.02, 0.15], "600 K": [-0.28, -0.16, -0.04, 0.12], "900 K": [-0.49, -0.31, -0.13, 0.08]}, "conductivity_mass_in_electron_masses": {"300 K": [0.94, 0.95, 0.97, 1.3], "600 K": [1.2, 1.2, 1.3, 1.6], "900 K": [1.7, 1.7, 1.7, 2.1]}, "seebeck_mass_in_electron_masses": {"300 K": [2.0, 2.0, 2.1, 2.2], "600 K": [2.1, 2.1, 2.1, 2.0], "900 K": [2.0, 2.0, 2.0, 1.9]}, "highest_power_factor_over_relaxation_time_1e10_W_per_m_K2_s": {"300 K": 14, "600 K": 25, "900 K": 29}, "doping_at_that_power_factor_per_cm3": {"300 K": 3e+20, "600 K": 4e+20, "900 K": 6e+20}, "seebeck_coefficient_at_that_power_factor_microvolt_per_K": {"300 K": 140, "600 K": 174, "900 K": 188}, "gap_of_these_bands_eV": 1.98}, "ground_state": {"method": "r²SCAN", "program": "dft", "energy_above_hull_meV_per_atom": 31, "magnetic_order": "none"}, "notes_on_the_results": {"notes": ["The bands are r²SCAN's, corrected by a fit to HSE06's own levels at 35 k-points. Near the edges the fit misses a point that is left out of it by about 4 meV, on average.", "The bands have a gap of 1.98 eV, against a gap of 1.60 eV in r²SCAN with spin–orbit coupling.", "The sums count the calculated bands' states within 1.2 eV of the band edges, with BoltzTraP2's limit on the Fermi function's argument (fd._FD_XMAX) set to 60. For the second set, our script finds the mean squared velocity at each energy in bins of 0.005 meV, on up to eight randomly shifted k-meshes.", "BoltzTraP2 interpolated the bands from 1,977 k-points that symmetry leaves distinct, and misses further points near the edges by about 3 meV. The crystal's lattice planes lie up to 13.0 Å apart, so each k-point near a band edge was put on a line of 16 across the zone, at right angles to those planes. As a check, the sums were repeated with lines of half as many, and with a Fourier series that is smoother from one line to the next, each time with other random shifts. That changes the given tables of Seebeck coefficients and conductivities by 4% or less, with a coefficient's size taken as at least 86 μV/K and at most 500.", "The undoped values hang on the gap, and the coefficient above all on the assumption that electrons and holes have the same relaxation time. At 900 K they hold only for a perfect crystal, since a real one's defects can outnumber so few carriers. At 300 and 600 K so few carriers cross the gap that they aren't given.", "The remaining notes are on the crystal's structure and ground state.", "The crystal lies 31 meV per atom above another structure of this formula, one from our own calculations in space group Cm."]}, "run_times": {"this_property": ["r²SCAN+SOC single point with band energies, 13 runs (28 atoms, 24 k-points): from 15 s (bands at 9 k-points) to 4.6 min (bands at 63 k-points) on 16 vCPUs, summing to 21 min.", "Gaussian-process model of a hybrid's correction to the bands, 3 runs: 4 to 8 s each on 4 vCPUs (AMD EPYC), summing to 17 s.", "HSE06+SOC single point with band energies, 3 runs (28 atoms, 8 k-points, light settings): from 5.2 min (bands at 9 k-points) to 8.2 min (bands at 12 k-points) on 32 vCPUs (Intel Xeon), summing to 20 min.", "r²SCAN+SOC single point with band energies, 19 runs (28 atoms, 24 k-points): from 1.7 min to 13 min (both of those: bands at 78 k-points) on 16 vCPUs (Intel Xeon), summing to 70 min.", "BoltzTraP2, band interpolation and Boltzmann transport, 3 runs (28 atoms, 34 bands): from 1.8 min (1,069 irreducible k-points) to 2.1 min (1,977 irreducible k-points) on 4 vCPUs (Intel Xeon), summing to 5.7 min.", "Together these used 35 vCPU-hours."]}}